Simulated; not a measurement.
{"material": "amorphous SiO₂/largely crystalline HfO₂ with an oxide layer of 75% Ta and 25% Ga", "family": "dipole layers between amorphous silica and largely crystalline hafnia", "design": {"dopant": "Ga", "codopant": "Ta", "share": 75}, "added_cations_1e14_per_cm2": {"Ga": 1.81, "Ta": 5.44}, "method": "Learned potentials made this structure. NEP89 quenched the two films, and PET-MAD relaxed them, and then, with every mass set to 25 u, melted the middle of the stack at 5000 K, held it at 3200 K for 4.5 ps, cooled it to 1400 K in 9 ps and then to 100 K, and relaxed it. r²SCAN at 500 eV (PAW, Γ point, dipole correction) then relaxed it for up to 12 steps, towards 0.12 eV/Å. Atoms tagged 0 stayed where the potentials put them, and those tagged 2 moved as one body. The undoped stacks' and crystalline oxides' values were calculated beforehand in the DFT code, with the same PAW files. A threshold shift is the vacuum step of a blank, which is the same stack with a layer of HfO₂, less this stack's.", "check_against_measurements": "This method missed its check: for six elements, differences between mean shifts were 0.32 V off, where 0.25 was allowed and predicting no change gives 0.44. That supports a large change's direction, and not its size. The other quantities are unchecked. No measured shift was compared for Ga.", "limits": "There is no silicon channel, gate metal or fixed charge, and the layer was put at the interface by hand. The potentials have no explicit long-range electrostatics. PET-MAD's energies favour large dipoles more than r²SCAN's do, so it probably exaggerates differences between layers. The slab's free faces can set its gap. The melt's height is fixed by an assumed volume for each oxide, which the added thickness mostly repeats.", "note": "This is one small glass. Its step scatters from glass to glass by 0.6 to 1.2 V, depending on the layer, so only the mean of many is a prediction. A state's shares are as the DFT code divides it among the atoms, and another division would give other shares.", "zero_of_the_shifts": "The blank only adds HfO₂ to HfO₂, which should shift nothing, yet its vacuum step lies 0.26 ± 0.05 V from that of the stack with no layer, for an unknown cause. So the zero of these shifts is unsure by about that much, and those from the blank were mostly more negative than the measured ones. This layer's mean shift is negative from the blank and positive from the stack with no layer, so the calculation doesn't show which way it moves a threshold.", "threshold_shift_of_all_cells_V": {"mean": -0.124, "standard_error": 0.075, "cells": 127, "mean_from_the_stack_with_no_layer": 0.145}, "r2SCAN": {"vacuum_step_hafnia_less_silica_eV": 0.138, "slab_gap_eV": 3.797, "highest_filled_state_shares": {"O": 0.95, "Si": 0.0, "Hf": 0.05, "Ta": 0.0, "Ga": 0.0}, "lowest_empty_state_shares": {"O": 0.39, "Si": 0.06, "Hf": 0.01, "Ta": 0.53, "Ga": 0.01}, "threshold_shift_V": -1.663, "largest_force_left_eV_per_angstrom": 0.119, "dopants": {"Ga": {"effective_coordination_number": 4.42, "oxygen_bond_angstrom": 1.889, "share_of_its_oxygens_on_Si": 0.25, "share_of_its_oxygens_on_Hf": 0.5}, "Ta": {"effective_coordination_number": 5.08, "oxygen_bond_angstrom": 1.936, "share_of_its_oxygens_on_Si": 0.31, "share_of_its_oxygens_on_Hf": 0.46}}, "Si_O_Si_bridges": 42, "oxygens_on_one_Si": 11, "O_O_bonds": 0}, "structure_from_the_learned_potentials": {"cell_angstrom": [10.5, 10.5, 29.0], "elements": "O Si Si O O O Si O O O O Si O Si Si O Si Si O O O Si Si O O O O O O O O O Si O O O Si Si O O O Si O O O O Si O Si O Si O O O O Si O O Si Si O O Si Si O O Si O Si O O O Hf O O Hf O O Hf O O O Hf Hf Hf O O Hf O O Hf O O Hf O O O Hf O O O O O O Hf Hf O O O O O O O O O O O Hf Hf O O O O O O Hf Hf O O Hf O O Hf Hf Hf O O O O Hf O Hf Hf Hf Ta Ga O O Ga Ta O O Ta O O O O O O O O O O Ta O O O Ta O Ta", "tags": "11011110011110101111101110110111100101000000001100000110011111001001000012212211222112212211122211111112211121121222122111212212221122222111122111111111111111111111111111", "positions_angstrom": [[1.758, 2.949, 9.553], [1.77, 7.959, 9.223], [0.545, 3.571, 8.714], [0.876, 2.54, 11.879], [10.094, 4.26, 9.888], [5.608, 1.663, 12.648], [3.771, 5.004, 12.74], [4.433, 6.752, 5.128], [5.133, 9.379, 5.623], [8.648, 8.977, 10.184], [4.875, 5.5, 9.375], [9.442, 7.668, 10.611], [4.672, 0.006, 10.237], [8.955, 9.348, 6.764], [4.988, 2.611, 11.527], [5.259, 4.156, 5.183], [9.014, 7.195, 13.675], [10.244, 0.503, 14.719], [10.319, 8.032, 14.053], [5.566, 2.309, 9.999], [7.417, 2.736, 14.338], [8.358, 6.497, 8.018], [3.383, 9.88, 11.003], [5.048, 4.172, 12.068], [2.548, 4.742, 11.609], [4.256, 7.725, 7.565], [8.76, 6.403, 9.666], [9.129, 7.081, 12.036], [6.817, 6.023, 7.941], [3.122, 4.279, 14.066], [7.632, 7.948, 14.04], [3.411, 2.302, 11.42], [5.759, 0.789, 9.336], [9.848, 2.943, 7.74], [9.446, 10.3, 7.978], [8.336, 4.484, 11.959], [4.066, 5.213, 5.562], [2.136, 3.231, 11.136], [5.896, 3.523, 7.594], [5.955, 1.586, 5.668], [10.474, 4.151, 5.451], [6.244, 3.152, 6.048], [1.408, 8.662, 7.801], [2.59, 8.597, 5.56], [10.284, 9.016, 5.839], [8.441, 7.936, 7.338], [8.637, 4.666, 10.44], [9.974, 0.718, 10.479], [6.064, 0.06, 6.282], [7.864, 3.404, 5.861], [1.165, 8.214, 6.268], [2.559, 4.74, 5.114], [1.379, 4.453, 7.617], [7.377, 0.564, 9.518], [1.969, 0.157, 11.277], [1.242, 4.994, 6.065], [0.971, 6.608, 6.097], [2.416, 6.49, 9.014], [0.6, 0.943, 11.688], [8.883, 10.463, 9.53], [8.786, 10.296, 14.68], [7.361, 4.211, 9.591], [9.262, 3.897, 6.526], [3.867, 6.323, 8.354], [2.918, 8.734, 9.978], [5.434, 0.229, 7.782], [4.122, 8.143, 5.967], [0.467, 7.776, 10.166], [6.134, 4.733, 8.655], [9.126, 5.378, 7.168], [7.634, 10.082, 6.125], [3.843, 5.244, 7.16], [3.791, 1.932, 17.479], [5.641, 7.518, 22.069], [5.64, 10.241, 21.876], [0.283, 2.631, 17.351], [9.141, 7.518, 22.068], [7.393, 5.032, 23.831], [0.659, 7.256, 18.5], [9.239, 1.185, 18.163], [9.143, 10.241, 21.876], [0.39, 2.591, 23.881], [9.141, 3.739, 23.458], [9.205, 4.677, 19.692], [7.473, 2.253, 18.235], [3.89, 5.032, 23.831], [9.139, 2.267, 22.068], [4.138, 8.626, 17.419], [3.89, 7.84, 23.883], [7.39, 2.59, 23.886], [9.293, 10.331, 19.724], [0.39, 0.945, 20.358], [6.169, 3.719, 17.23], [9.142, 8.988, 23.459], [0.391, 7.84, 23.882], [0.392, 10.283, 23.833], [5.593, 1.456, 18.436], [2.262, 4.718, 19.71], [8.456, 8.591, 19.619], [9.331, 6.198, 18.407], [7.326, 6.114, 20.172], [5.612, 6.267, 18.196], [3.889, 5.948, 20.298], [0.39, 5.033, 23.831], [2.142, 3.738, 23.457], [7.431, 7.412, 18.455], [3.912, 3.646, 19.056], [3.965, 10.463, 16.989], [7.391, 10.281, 23.833], [5.95, 8.896, 18.5], [7.364, 3.579, 19.747], [9.143, 4.992, 21.873], [3.83, 0.997, 20.285], [2.142, 10.241, 21.876], [5.642, 4.992, 21.875], [5.642, 2.267, 22.07], [7.408, 0.778, 20.099], [5.642, 3.739, 23.458], [7.39, 6.403, 22.357], [0.474, 3.653, 19.332], [6.858, 0.676, 16.12], [8.055, 8.697, 16.927], [2.142, 2.266, 22.068], [5.456, 8.008, 15.738], [3.891, 2.591, 23.884], [3.891, 1.152, 22.359], [5.534, 4.891, 19.701], [7.392, 7.84, 23.885], [2.14, 4.992, 21.874], [2.141, 8.988, 23.458], [0.514, 6.141, 20.257], [3.986, 5.591, 16.285], [0.39, 6.402, 22.357], [5.642, 8.988, 23.459], [0.39, 1.152, 22.358], [2.14, 7.518, 22.066], [3.891, 10.282, 23.834], [10.37, 7.291, 16.574], [1.926, 1.3, 18.197], [2.091, 10.469, 19.712], [3.046, 8.654, 14.775], [7.39, 1.152, 22.359], [3.89, 6.403, 22.357], [5.468, 10.402, 19.736], [5.896, 5.32, 16.353], [7.721, 4.419, 13.698], [5.754, 9.976, 14.165], [10.308, 1.868, 15.548], [9.397, 5.591, 16.421], [7.333, 9.371, 15.42], [2.135, 8.172, 17.199], [9.011, 5.679, 14.356], [6.001, 1.515, 14.573], [3.619, 9.121, 19.358], [4.228, 6.549, 13.103], [4.608, 2.201, 15.529], [0.581, 9.124, 19.275], [1.715, 6.399, 14.857], [0.796, 10.027, 15.47], [0.37, 4.495, 16.223], [8.947, 3.69, 17.698], [3.992, 9.218, 12.334], [0.09, 0.487, 13.121], [2.343, 4.863, 15.724], [6.229, 5.122, 14.526], [7.615, 6.13, 16.658], [2.324, 3.164, 16.678], [4.578, 8.315, 13.917], [1.961, 5.744, 18.061], [1.173, 8.164, 15.444]]}, "structure_after_r2SCAN": {"cell_angstrom": [10.5, 10.5, 29.0], "elements": "O Si Si O O O Si O O O O Si O Si Si O Si Si O O O Si Si O O O O O O O O O Si O O O Si Si O O O Si O O O O Si O Si O Si O O O O Si O O Si Si O O Si Si O O Si O Si O O O Hf O O Hf O O Hf O O O Hf Hf Hf O O Hf O O Hf O O Hf O O O Hf O O O O O O Hf Hf O O O O O O O O O O O Hf Hf O O O O O O Hf Hf O O Hf O O Hf Hf Hf O O O O Hf O Hf Hf Hf Ta Ga O O Ga Ta O O Ta O O O O O O O O O O Ta O O O Ta O Ta", "tags": "11011110011110101111101110110111100101000000001100000110011111001001000012212211222112212211122211111112211121121222122111212212221122222111122111111111111111111111111111", "positions_angstrom": [[1.757, 2.936, 9.552], [1.795, 7.941, 9.212], [0.545, 3.571, 8.714], [0.935, 2.439, 11.882], [10.122, 4.283, 9.87], [5.724, 1.578, 12.546], [3.884, 4.86, 12.715], [4.433, 6.752, 5.128], [5.133, 9.379, 5.623], [8.7, 8.955, 10.223], [4.876, 5.506, 9.369], [9.483, 7.619, 10.589], [4.751, -0.091, 10.256], [8.955, 9.348, 6.764], [5.042, 2.532, 11.468], [5.259, 4.156, 5.183], [9.142, 6.926, 13.572], [10.403, 0.173, 14.54], [10.486, 7.73, 13.853], [5.578, 2.25, 9.927], [7.688, 2.409, 14.239], [8.358, 6.497, 8.018], [3.427, 9.806, 10.977], [5.132, 4.092, 11.935], [2.602, 4.654, 11.631], [4.256, 7.725, 7.565], [8.79, 6.395, 9.619], [9.162, 6.852, 11.924], [6.817, 6.023, 7.941], [3.368, 4.077, 14.039], [7.781, 7.678, 13.956], [3.462, 2.219, 11.387], [5.785, 0.728, 9.333], [9.848, 2.943, 7.74], [9.446, 10.3, 7.978], [8.382, 4.261, 11.898], [4.066, 5.213, 5.562], [2.181, 3.159, 11.139], [5.896, 3.523, 7.594], [5.955, 1.586, 5.668], [10.474, 4.151, 5.451], [6.244, 3.152, 6.048], [1.408, 8.662, 7.801], [2.59, 8.597, 5.56], [10.284, 9.016, 5.839], [8.441, 7.936, 7.338], [8.657, 4.633, 10.419], [10.005, 0.744, 10.391], [6.064, 0.06, 6.282], [7.864, 3.404, 5.861], [1.165, 8.214, 6.268], [2.559, 4.74, 5.114], [1.379, 4.453, 7.617], [7.393, 0.499, 9.509], [2.015, 0.112, 11.096], [1.242, 4.994, 6.065], [0.971, 6.608, 6.097], [2.395, 6.461, 8.971], [0.655, 0.864, 11.583], [8.904, 10.431, 9.53], [8.951, 9.968, 14.573], [7.372, 4.215, 9.568], [9.262, 3.897, 6.526], [3.867, 6.323, 8.354], [3.008, 8.644, 9.945], [5.434, 0.229, 7.782], [4.122, 8.143, 5.967], [0.506, 7.782, 10.167], [6.134, 4.733, 8.655], [9.126, 5.378, 7.168], [7.634, 10.082, 6.125], [3.843, 5.244, 7.16], [3.939, 1.561, 17.302], [5.829, 7.029, 21.806], [5.827, 9.752, 21.612], [0.444, 2.242, 17.156], [9.328, 7.028, 21.804], [7.58, 4.542, 23.567], [0.809, 6.842, 18.292], [9.433, 0.754, 17.924], [9.331, 9.752, 21.613], [0.578, 2.102, 23.617], [9.328, 3.25, 23.194], [9.299, 4.217, 19.443], [7.639, 1.765, 17.998], [4.077, 4.543, 23.567], [9.326, 1.778, 21.804], [4.252, 8.23, 17.155], [4.077, 7.351, 23.619], [7.578, 2.101, 23.622], [9.462, 9.875, 19.478], [0.563, 0.494, 20.092], [6.241, 3.418, 17.197], [9.33, 8.499, 23.196], [0.579, 7.351, 23.619], [0.579, 9.793, 23.57], [5.743, 1.058, 18.236], [2.425, 4.288, 19.485], [8.521, 8.166, 19.501], [9.495, 5.791, 18.186], [7.532, 5.607, 19.904], [5.768, 5.906, 18.049], [4.069, 5.46, 20.036], [0.577, 4.543, 23.567], [2.329, 3.249, 23.194], [7.574, 7.021, 18.278], [4.027, 3.18, 18.833], [4.112, 10.092, 16.819], [7.578, 9.792, 23.57], [6.103, 8.508, 18.19], [7.533, 3.086, 19.548], [9.33, 4.502, 21.61], [3.98, 0.54, 20.011], [2.329, 9.752, 21.612], [5.829, 4.503, 21.611], [5.829, 1.778, 21.807], [7.582, 0.332, 19.82], [5.829, 3.249, 23.194], [7.578, 5.914, 22.094], [0.631, 3.248, 19.09], [7.064, 0.407, 16.036], [8.316, 8.355, 16.804], [2.329, 1.777, 21.804], [5.711, 7.818, 15.537], [4.078, 2.102, 23.62], [4.078, 0.662, 22.095], [5.726, 4.397, 19.436], [7.579, 7.351, 23.621], [2.327, 4.503, 21.611], [2.328, 8.499, 23.195], [0.756, 5.718, 19.994], [4.145, 5.509, 16.128], [0.577, 5.913, 22.093], [5.829, 8.499, 23.196], [0.577, 0.663, 22.094], [2.328, 7.029, 21.803], [4.078, 9.793, 23.57], [10.504, 6.952, 16.363], [2.059, 0.919, 17.953], [2.253, 10.033, 19.446], [3.286, 8.313, 14.812], [7.577, 0.663, 22.096], [4.078, 5.914, 22.093], [5.631, 9.961, 19.476], [5.997, 4.982, 16.229], [7.871, 4.116, 13.639], [5.982, 9.776, 13.976], [10.491, 1.544, 15.342], [9.533, 5.262, 16.234], [7.501, 9.081, 15.374], [2.223, 7.819, 17.045], [9.161, 5.403, 14.222], [6.215, 1.242, 14.42], [3.781, 8.664, 19.103], [4.389, 6.412, 12.982], [4.841, 1.899, 15.395], [0.698, 8.681, 19.063], [1.863, 6.085, 14.657], [1.022, 9.708, 15.204], [0.505, 4.166, 16.052], [9.067, 3.254, 17.485], [3.948, 9.15, 12.347], [0.145, 0.223, 12.93], [2.469, 4.622, 15.715], [6.336, 4.74, 14.403], [7.732, 5.77, 16.467], [2.516, 2.832, 16.443], [4.751, 8.141, 13.789], [2.142, 5.317, 17.767], [1.325, 7.823, 15.264]]}, "run_times": ["melt and quench of 2 cells with the learned potential PET-MAD, 64 runs (170 atoms): 2,412 to 5,219 s each on 4 vCPUs (AMD EPYC, Intel Xeon).", "r²SCAN relaxation, 128 runs (170 atoms): 120 to 754 s each on 16 vCPUs (AMD EPYC, Intel Xeon).", "HSE06 single point, 4 runs (170 atoms): 473 to 785 s each on 16 vCPUs (AMD EPYC, Intel Xeon)."]}